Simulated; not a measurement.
{"formula": "TiPd2Bi", "space_group": "P4/mmm", "property": "optical response and colour of a metal", "method": {"name": "r²SCAN", "program": "dft", "known_error": "In our tests on 21 metals, its reflectance near 633 nm missed the measured one by 4 percentage points in the median, but by 19 to 28 in copper, TiN and AuAl₂, and in an earlier test by 38 in VN."}, "notes": ["The spectrum is that of independent particles, without local fields or spin–orbit coupling. The free electrons' damping isn't calculated, but taken as 0.1 eV. The transitions between bands are smeared by 0.1 eV, and their lifetimes, which would smooth peaks and dips, are left out.", "A reflectance is a flat surface's at normal incidence, and the colour is that of its mirror reflection in daylight. They and ε are means over polarisations. The film is free-standing and has that mean ε, and the sunlight is AM1.5G. The sphere is far smaller than the wavelength, and a value for a range is a mean over photon energy. The dip is the lowest clear local minimum from 390 to 750 nm, and its place is only rough.", "The lowest plasmon is taken as the first energy at which ε₁ rises through zero with an ε₂ under 2, or under 5 if that zero is sharp. The strongest peak of energy loss can lie far higher. Over 8 eV ε₁ often grazes zero, so the plasmon can be many eV wide, and another zero could have counted. Its energy hasn't been tested against measurement."], "values": {"unscreened_plasma_energy_of_free_electrons_eV": 4.83, "least_unscreened_plasma_energy_over_polarisations_eV": 3.83, "polarisation_of_plasmon_and_onset": "across c", "lowest_plasmon_eV": 12.9, "interband_onset_eV": null, "reflectance_percent": {"450 nm": 52, "550 nm": 59, "633 nm": 61, "650 nm": 61}, "permittivity_at_633_nm": {"ε1": -1.2, "ε2": 32}, "dip_in_reflectance": {"wavelength_nm": 750, "reflectance_percent": 55}, "interband_ε2": {"0.5 eV": 25, "0.75 eV": 18, "1 eV": 20, "1.25 eV": 32, "1.5 eV": 29, "2 eV": 30, "3 eV": 15, "5 eV": 12}, "plasmonic_quality_−ε1/ε2_at_633_nm": 0.04, "colour_CIELAB": {"L*": 81, "a*": 0, "b*": 7, "C*": 7}, "sunlight_absorbed_by_an_opaque_piece_percent": 42, "daylight_through_a_10_nm_film_percent": 18, "width_of_hyperbolic_range_eV": 0.0, "absorption_of_a_small_sphere_in_water_um2_per_um3": {"400 to 700 nm": 13, "700 to 1350 nm": 4.3}, "mean_interband_ε2_from_800_to_2500_nm": 24}, "structure": {"cell": {"a": 3.384, "c": 6.409}, "sites": [["Ti", "1a", 0, 0, 0], ["Pd", "2h", 0.5, 0.5, 0.2079], ["Bi", "1b", 0, 0, 0.5]], "relaxed_in": "r²SCAN", "starting_structure": "a calculated one from the Alexandria database"}, "ground_state": {"method": "r²SCAN", "program": "dft", "energy_above_hull_meV_per_atom": 77, "magnetic_order": "none"}, "notes_on_the_results": {"notes": ["The free electrons' plasma energy is 4.83 eV (5.3 across c and 3.8 along c). The plasmon is given for light polarised across c, where the crystal conducts best. That polarisation's ε₁ first rises through zero at 0.98 eV, but with an ε₂ of 21 that is too damped to count as a plasmon. The lowest zero that is sharp, or has little loss, is the plasmon at 12.90 eV.", "Up to 8 eV, the mean ε₂ of the transitions between bands has local peaks of 34 at 1.9 eV and 20 at 3.7 eV. For light polarised across c, the ε₂ of the transitions between bands is already over 1 at 0.3 eV, the lowest energy that is looked at, so no onset is given. A clear window, in which it stays under 1 just above the plasmon, is looked for only where the plasmon lies under 5 eV.", "At 633 nm, depending on the polarisation, it reflects 61% across c and 63% along c, a contrast of 3 points by the unrounded values.", "The absorption of a small sphere of it in water has no strong, clear peak between 0.5 and 5 eV, but rises to 46 μm² per μm³ by 5 eV. The sphere's plasmon needs ε₁ near −3.5 and a small ε₂.", "From 2.87 eV to 3.26 eV, ε₁ is negative for one polarisation and positive for another, and that is the widest of several such stretches. But to count as hyperbolic it has to be larger in size than ε₂ in both, and no such range is 0.05 eV wide. Within that stretch it comes nearest at 3.14 eV, where ε is 1.4 + 15i across c and −1.4 + 14i along c."]}, "run_times": {"this_property": ["r²SCAN single point with independent-particle optics (4 atoms, 810 k-points, 405-point k-mesh for the optics, 71 bands, k·p interpolation between the k-points): 37 s on 4 vCPUs (AMD EPYC)."]}}